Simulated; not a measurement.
{"formula": "Sr2Pt3Au4", "space_group": "Fmmm", "property": "Mössbauer parameters", "of": {"nucleus": "197Au"}, "method": {"name": "r²SCAN", "program": "dft", "known_error": "Those of linear gold(I) were 11 to 38% too small, and those of square-planar gold(III) up to 1.9 mm/s off, most of all where the measured one is near zero."}, "notes": ["Spin–orbit coupling is left out, which can move the gradients at and beside Pt and Au. In our tests it moved some heavy elements' by next to nothing, and Bi's in Bi₂Se₃ by over half.", "The line was fitted to shifts from −1.47 to +2.45 mm/s, so one outside that range may be further off."], "structure": {"cell": {"a": 5.498, "b": 9.447, "c": 13.953}, "sites": [["Sr", "8i", 0, 0, 0.3712], ["Pt", "4a", 0, 0, 0], ["Pt", "8e", 0.25, 0.25, 0], ["Au", "16m", 0, 0.1667, 0.1694]], "relaxed_in": "r²SCAN", "starting_structure": "a calculated one from the Alexandria database"}, "values": {"sites": {"Au": {"isomer_shift_mm_per_s": null, "quadrupole_splitting_mm_per_s": -2.31, "Vzz_1e21_V_per_m2": -21.7, "asymmetry": 0.13, "Vzz_axis": "at 19° to its shortest bond (to Au)"}}}, "ground_state": {"method": "r²SCAN", "program": "dft", "energy_above_hull_meV_per_atom": 27, "magnetic_order": "none"}, "notes_on_the_results": {"notes": ["The parameters are for atoms at rest. Velocities are for the γ ray of 77.3 keV. The splitting has the sign of eQVzz, for the ground level's tabulated quadrupole moment Q of +547 mb (Stone, IAEA, INDC(NDS)-0833, 2021).", "At Au the isomer shift comes out as +2.50 mm/s.", "By Löwdin's projections in the DFT code, Au's d orbitals hold 9.71 electrons, and dxy + dx²−y² − (dxz + dyz)/2 − dz² is +0.05, with z along the axis of Vzz. These counts move charge from anions to cations, so they compare only between sites with like neighbours, and to about 0.03 electron. A positive imbalance makes Vzz more positive, but uneven p orbitals, which aren't counted, often outweigh it.", "The isomer shift is against a source in Pt, from the density at the nucleus by a straight line that is fitted to the measured shifts of 12 sites. It misses those by nearly a fifth of their range, so the shift isn't given as a value."]}, "run_times": {"this_property": ["r²SCAN single point with electric field gradients (9 atoms, 2,160 k-points): 2.1 min on 4 vCPUs (Intel Xeon).", "r²SCAN single point with electric field gradients on a coarser k-mesh as a check (9 atoms, 1,080 k-points): 2.2 min on 4 vCPUs (Intel Xeon).", "r²SCAN single point (9 atoms, 480 k-points): 32 s on 4 vCPUs (AMD EPYC).", "Together these used 19 vCPU-minutes."]}}